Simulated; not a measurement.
{"formula": "Zr2Ni2AlSb", "space_group": "I-42d", "property": "Bader charges", "method": {"name": "r²SCAN, with Bader's analysis of the density", "program": "our DFT code", "known_error": "In our tests on over 100 crystals, our DFT code's and VASP's mean charges of an element differed by 0.01 e in the median, and by about 0.3 e at most, in perchlorates, where our DFT code's match a calculation with all the electrons."}, "notes": ["A Bader charge is not an oxidation state: in a salt it's usually smaller, and in an alloy it also counts how the atoms share the space.", "Our own script averages the atoms' charges, and gives any maximum of the density on a bond between two like atoms of a non-metal or metalloid to those atoms.", "The values leave out spin–orbit coupling.", "The remaining notes are on the crystal's structure and ground state.", "In an intermetallic compound, boride, carbide or silicide of a transition metal, the gap in r²SCAN can be too wide as well as too narrow."], "values": {"mean_charges_e": {"Zr": 1.53, "Ni": -1.75, "Al": 1.09, "Sb": -0.65}, "mean_basin_volumes_Å3": {"Zr": 15.0, "Ni": 20.6, "Al": 12.1, "Sb": 25.9}}, "structure": {"cell": {"a": 6.022, "c": 12.049}, "sites": [["Zr", "8c", 0, 0, 0.244], ["Ni", "8d", 0.2454, 0.25, 0.125], ["Al", "4a", 0, 0, 0], ["Sb", "4b", 0, 0, 0.5]], "relaxed_in": "r²SCAN", "starting_structure": "a calculated one from the Open Quantum Materials Database"}, "ground_state": {"method": "r²SCAN", "program": "our DFT code", "energy_above_hull_meV_per_atom": 0, "magnetic_order": "none"}, "run_times": {"this_property": ["Our DFT code, r²SCAN single point with Bader charges (12 atoms, 200 k-points): 37 s on 4 vCPUs (AMD EPYC)."]}}